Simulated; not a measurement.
{"formula": "Nb4NiB", "space_group": "P4/mcc", "property": "orbital make-up of the electronic states", "method": {"name": "r²SCAN, with Löwdin's projections of the states", "program": "our DFT code", "known_error": "In our tests on 61 crystals, our DFT code and VASP agreed within 0.05 eV on a centre and 1 point on a share nine times in ten, but another choice of orbitals often changes a share by 10 to 60% of itself, and typically moves a centre by 0.1 eV, or by 0.3 for an early metal's d and 0.7 for a metal's p."}, "notes": ["Our DFT code projects the states on free atoms' orbitals, made orthogonal by Löwdin's method, and our own script averages over energy, so counts and shares are approximate.", "A shell's centre is the mean energy of the middle 80% of its filled states, over all its element's atoms, and its marks are the means around their 10% and 90% points. Its count includes its share of the bonds, so a formally empty shell has one too.", "Energies are from the Fermi level, and states are counted down to −12 eV, or −17 for Nb 4d and B 2p. A shell may have gaps between its marks, so its centre is a mean and needn't be a level. Weight in a distant band can pull a mark far out, and the centre too.", "Densities of states are of both spins, and are converged to about 5%, except beside narrow peaks and in dips. Those at the Fermi level are averaged over about 0.1 eV, so beside a steep edge they take in its tail.", "The rest of the states lies in shells that aren't named, such as most elements' outer s, or in no orbital, as between the atoms. Most metals' empty p shells aren't projected on, so their neighbours' counts and shares take in part of that weight."], "values": {"filled_shells": {"Nb 4d": {"electrons_per_atom": 4.2, "centre_eV": -2.13, "lower_mark_eV": -4.5, "upper_mark_eV": -0.4}, "Ni 3d": {"electrons_per_atom": 8.7, "centre_eV": -2.42, "lower_mark_eV": -3.6, "upper_mark_eV": -1.0}, "B 2p": {"electrons_per_atom": 2.5, "centre_eV": -2.95, "lower_mark_eV": -5.6, "upper_mark_eV": -0.9}}, "states_at_the_fermi_level_per_eV_per_atom": 0.54, "mean_states_per_eV_per_atom_in_ranges_from_the_fermi_level": {"−1.5 to 0 eV": 1.03, "−0.3 to 0 eV": 0.87, "0 to 0.3 eV": 0.56, "0 to 1.5 eV": 0.63}, "shares_at_the_fermi_level_percent": {"Nb 4d": 74, "Ni 3d": 13, "B 2p": 3, "the rest": 10}, "states_at_the_fermi_level_per_eV_per_atom_of_its_element": {"Nb 4d": 0.59, "Ni 3d": 0.42, "B 2p": 0.094}}, "structure": {"cell": {"a": 5.98, "c": 4.908}, "sites": [["Nb", "8m", 0.1749, 0.3523, 0], ["Ni", "2a", 0, 0, 0.25], ["B", "2c", 0.5, 0.5, 0.25]], "relaxed_in": "r²SCAN", "starting_structure": "a calculated one, made by putting other elements into a structure from the Materials Project or the Crystallography Open Database and relaxing it with the learned potential PET-OMat"}, "ground_state": {"method": "r²SCAN", "program": "our DFT code", "energy_above_hull_meV_per_atom": 55, "magnetic_order": "none"}, "notes_on_the_results": {"notes": ["Within 1.5 eV of the Fermi level the density of states, per eV and atom and averaged over about 0.1 eV, is highest (1.29) at −1.45 eV. Within 1.5 eV of the Fermi level it is lowest (0.39) at +1.25 eV."]}, "run_times": {"this_property": ["Our DFT code, r²SCAN single point with density of states (12 atoms, 252 k-points, 1,694-point k-mesh for the density of states): 21 s on 16 vCPUs (AMD EPYC)."]}}